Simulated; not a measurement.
{"material": "amorphous SiO₂/largely crystalline HfO₂ with an oxide layer of Zr, at 3.6×10¹⁴ cations/cm²", "family": "thinner and thicker dipole layers between amorphous silica and largely crystalline hafnia", "design": {"dopant": "Zr", "codopant": null, "share": 50, "cations": 4}, "added_cations_1e14_per_cm2": {"Zr": 3.63}, "method": "Learned potentials made this structure. NEP89 quenched the two films, and PET-MAD relaxed them, and then, with every mass set to 25 u, melted the middle of the stack at 5000 K, held it at 3200 K for 4.5 ps, cooled it to 1400 K in 9 ps and then to 100 K, and relaxed it. r²SCAN at 500 eV (PAW, Γ point, dipole correction) then relaxed it for up to 12 steps, towards 0.12 eV/Å. Atoms tagged 0 stayed where the potentials put them, and those tagged 2 moved as one body. The undoped stacks' and crystalline oxides' values were calculated beforehand in the DFT code, with the same PAW files. A threshold shift is the vacuum step of a blank, which is the same stack with a layer of HfO₂, less this stack's. The blank's layer has as many cations as this one. What HSE06 adds to the blank is taken from a blank with eight. No cell was tested for whether bonds still join the silica to the hafnia.", "check_against_measurements": "At this dose the method failed its check. With La, Al and Y, mean shifts from the blank were 0.165 V off, where predicting no shift gives 0.166, though the three came out in the measured order. From the stack with no layer, which wasn't the check's zero, they were 0.05 V off. The measured values were interpolated or scaled from other doses, and the other elements and quantities are unchecked at this one. No measured shift was compared for Zr.", "limits": "There is no silicon channel, gate metal or fixed charge, and the layer was put at the interface by hand. The potentials have no explicit long-range electrostatics. PET-MAD's energies favour large dipoles more than r²SCAN's do, so it probably exaggerates differences between layers. The slab's free faces can set its gap. The melt's height is fixed by an assumed volume for each oxide, which the added thickness mostly repeats.", "note": "This is one small glass. Its step scatters from glass to glass by 0.6 to 1.2 V, depending on the layer, so only the mean of many is a prediction. A state's shares are as the DFT code divides it among the atoms, and another division would give other shares.", "zero_of_the_shifts": "The blank only adds HfO₂ to HfO₂, which should shift nothing, yet its vacuum step lies 0.21 ± 0.05 V from that of the stack with no layer, for an unknown cause. So the zero of these shifts is unsure by about that much, and those from the blank were mostly more negative than the measured ones. This layer's mean shift is negative from the blank and positive from the stack with no layer, so the calculation doesn't show which way it moves a threshold.", "threshold_shift_of_all_cells_V": {"mean": -0.005, "standard_error": 0.066, "cells": 126, "mean_from_the_stack_with_no_layer": 0.207}, "r2SCAN": {"vacuum_step_hafnia_less_silica_eV": -0.765, "slab_gap_eV": 4.009, "highest_filled_state_shares": {"Si": 0.0, "O": 0.96, "Hf": 0.04, "Zr": 0.0}, "lowest_empty_state_shares": {"Si": 0.0, "O": 0.37, "Hf": 0.51, "Zr": 0.11}, "threshold_shift_V": -0.556, "largest_force_left_eV_per_angstrom": 0.044, "dopants": {"Zr": {"effective_coordination_number": 5.19, "oxygen_bond_angstrom": 2.077, "share_of_its_oxygens_on_Si": 0.45, "share_of_its_oxygens_on_Hf": 0.6}}, "Si_O_Si_bridges": 41, "oxygens_on_one_Si": 14, "O_O_bonds": 0}, "structure_from_the_learned_potentials": {"cell_angstrom": [10.5, 10.5, 28.0], "elements": "Si Si O O O O Si Si O Si Si Si O O Si O O O O O Si Si Si O Si Si O O Si Si O Si O O O O O Si Si O O O O O O O O O O O Si O Si O O O Si O O O Si O O O O O O O O Si Si O O O O O Hf Hf Hf O O O Hf O O O O O Hf O Hf O Hf O O O O Hf O O Hf O Hf Hf Hf O O Hf Hf O Hf O O O O O Hf O O O O O Hf Hf Hf O Hf O Hf O O O O O O Hf O O O O O Hf O Hf O O O O Zr Zr Zr Zr O O O O", "tags": "111011101000100000101010100111110001000011100110010010100101111001100101112111111212122221212121122212221112112222121112212121122211112222221121111111111111", "positions_angstrom": [[1.801, 9.005, 12.585], [8.073, 1.131, 9.264], [1.998, 5.717, 9.64], [2.651, 1.291, 7.278], [9.286, 1.495, 12.906], [0.149, 8.805, 12.531], [1.941, 6.295, 13.496], [8.625, 1.405, 6.168], [8.984, 6.664, 13.289], [2.862, 2.906, 7.208], [1.826, 6.92, 8.561], [10.411, 3.842, 6.118], [3.178, 5.919, 14.423], [6.499, 3.457, 7.442], [7.624, 4.631, 7.486], [4.256, 3.054, 6.287], [7.015, 5.874, 6.662], [8.949, 10.359, 5.746], [5.539, 6.505, 12.544], [7.37, 8.236, 5.62], [9.794, 2.125, 11.515], [3.783, 0.12, 7.315], [3.19, 4.62, 9.91], [3.461, 9.398, 6.284], [10.048, 7.837, 13.696], [7.291, 8.768, 8.826], [8.755, 1.414, 7.811], [0.736, 2.664, 16.746], [2.754, 9.532, 15.567], [7.75, 3.882, 10.302], [6.855, 3.968, 16.946], [6.091, 5.03, 12.778], [2.096, 7.242, 5.415], [6.136, 8.044, 7.936], [7.091, 1.838, 5.682], [9.454, 4.319, 14.853], [9.135, 4.276, 7.031], [0.604, 6.722, 5.902], [6.324, 7.329, 6.472], [3.176, 3.6, 8.667], [4.337, 9.376, 15.275], [0.857, 2.489, 11.758], [7.203, 2.42, 9.808], [7.843, 4.937, 9.049], [9.776, 2.42, 5.536], [7.299, 7.918, 10.176], [1.712, 8.336, 9.351], [1.421, 3.504, 6.701], [3.222, 7.095, 7.738], [9.125, 3.563, 11.092], [3.409, 7.758, 6.26], [8.639, 8.682, 7.867], [8.611, 5.62, 14.482], [4.869, 7.239, 5.751], [3.584, 6.595, 18.352], [10.0, 7.893, 5.637], [8.78, 8.806, 6.218], [2.375, 9.853, 11.319], [7.026, 10.352, 9.074], [6.825, 4.696, 11.365], [1.888, 3.524, 12.49], [5.164, 3.856, 13.325], [3.008, 3.818, 11.324], [5.224, 0.85, 7.091], [3.758, 9.966, 8.776], [2.069, 9.645, 14.068], [4.611, 5.374, 9.866], [0.204, 5.249, 5.282], [0.657, 6.54, 7.52], [3.009, 9.139, 9.964], [5.748, 2.313, 6.57], [9.33, 1.058, 10.332], [7.587, 7.599, 18.054], [3.698, 2.431, 18.268], [7.924, 2.436, 22.713], [6.333, 2.313, 19.091], [0.787, 4.226, 18.359], [5.198, 3.787, 18.465], [7.457, 0.552, 18.213], [2.502, 8.082, 16.359], [4.455, 4.13, 16.377], [2.674, 5.94, 22.707], [8.914, 8.488, 16.839], [10.365, 2.439, 22.656], [3.785, 9.118, 18.497], [7.926, 5.934, 22.708], [2.667, 9.44, 22.71], [10.319, 7.691, 20.699], [9.07, 7.688, 22.286], [7.492, 2.042, 15.221], [6.483, 9.436, 21.186], [2.37, 0.397, 16.451], [9.071, 0.685, 22.288], [9.435, 4.596, 17.706], [7.596, 4.182, 20.896], [9.832, 0.87, 15.94], [8.925, 1.958, 18.122], [3.817, 0.687, 22.286], [5.069, 0.686, 20.701], [7.598, 0.683, 20.9], [4.313, 0.505, 18.756], [5.07, 7.685, 20.699], [3.817, 7.689, 22.283], [3.82, 4.188, 22.287], [5.901, 3.362, 15.112], [6.235, 9.612, 19.104], [2.284, 2.973, 14.003], [1.234, 5.941, 21.18], [7.74, 5.666, 17.58], [5.58, 0.752, 17.288], [6.484, 5.935, 21.185], [7.597, 7.687, 20.898], [5.069, 4.186, 20.703], [10.321, 0.687, 20.7], [0.116, 7.794, 17.363], [10.366, 5.94, 22.653], [3.614, 6.127, 16.332], [0.743, 6.988, 14.385], [9.351, 8.851, 14.758], [2.347, 7.691, 20.892], [2.349, 0.69, 20.894], [2.152, 4.66, 16.894], [6.483, 2.433, 21.186], [0.239, 0.786, 18.074], [1.231, 9.44, 21.181], [6.856, 10.361, 13.718], [5.751, 0.161, 15.302], [10.361, 9.44, 22.655], [1.234, 2.439, 21.183], [2.672, 2.44, 22.712], [1.081, 2.355, 19.122], [9.156, 9.937, 18.283], [1.187, 6.024, 19.101], [6.195, 5.677, 19.01], [5.108, 9.436, 22.653], [9.071, 4.184, 22.283], [5.114, 2.436, 22.66], [5.116, 5.94, 22.659], [7.919, 9.436, 22.718], [2.348, 4.189, 20.896], [7.484, 10.031, 16.334], [1.839, 7.873, 18.366], [10.32, 4.185, 20.698], [5.354, 7.688, 18.488], [4.601, 1.853, 15.124], [1.269, 9.722, 18.999], [1.282, 5.018, 12.757], [5.483, 6.777, 16.657], [2.692, 2.727, 15.947], [5.595, 6.911, 10.604], [9.204, 2.856, 16.257], [8.659, 0.322, 14.335], [4.216, 8.228, 10.503], [8.377, 6.521, 15.834], [7.131, 5.0, 14.085], [2.39, 7.489, 12.477]]}, "structure_after_r2SCAN": {"cell_angstrom": [10.5, 10.5, 28.0], "elements": "Si Si O O O O Si Si O Si Si Si O O Si O O O O O Si Si Si O Si Si O O Si Si O Si O O O O O Si Si O O O O O O O O O O O Si O Si O O O Si O O O Si O O O O O O O O Si Si O O O O O Hf Hf Hf O O O Hf O O O O O Hf O Hf O Hf O O O O Hf O O Hf O Hf Hf Hf O O Hf Hf O Hf O O O O O Hf O O O O O Hf Hf Hf O Hf O Hf O O O O O O Hf O O O O O Hf O Hf O O O O Zr Zr Zr Zr O O O O", "tags": "111011101000100000101010100111110001000011100110010010100101111001100101112111111212122221212121122212221112112222121112212121122211112222221121111111111111", "positions_angstrom": [[1.615, 8.96, 12.439], [8.059, 1.125, 9.25], [1.994, 5.722, 9.634], [2.651, 1.291, 7.278], [9.252, 1.474, 12.84], [-0.028, 8.717, 12.306], [1.783, 6.242, 13.308], [8.625, 1.405, 6.168], [8.825, 6.539, 13.075], [2.862, 2.906, 7.208], [1.826, 6.92, 8.561], [10.411, 3.842, 6.118], [3.025, 5.86, 14.219], [6.499, 3.457, 7.442], [7.624, 4.631, 7.486], [4.256, 3.054, 6.287], [7.015, 5.874, 6.662], [8.949, 10.359, 5.746], [5.458, 6.462, 12.498], [7.37, 8.236, 5.62], [9.774, 2.098, 11.457], [3.783, 0.12, 7.315], [3.192, 4.635, 9.888], [3.461, 9.398, 6.284], [9.869, 7.736, 13.464], [7.291, 8.768, 8.826], [8.755, 1.414, 7.811], [0.583, 2.562, 16.53], [2.568, 9.435, 15.386], [7.731, 3.865, 10.279], [6.727, 3.847, 16.76], [5.97, 4.966, 12.683], [2.096, 7.242, 5.415], [6.136, 8.044, 7.936], [7.091, 1.838, 5.682], [9.348, 4.206, 14.646], [9.135, 4.276, 7.031], [0.604, 6.722, 5.902], [6.324, 7.329, 6.472], [3.176, 3.6, 8.667], [4.13, 9.308, 14.982], [0.848, 2.422, 11.622], [7.184, 2.409, 9.78], [7.843, 4.937, 9.049], [9.776, 2.42, 5.536], [7.291, 7.931, 10.183], [1.681, 8.349, 9.307], [1.421, 3.504, 6.701], [3.222, 7.095, 7.738], [9.106, 3.542, 11.059], [3.409, 7.758, 6.26], [8.639, 8.682, 7.867], [8.5, 5.507, 14.297], [4.869, 7.239, 5.751], [3.445, 6.477, 18.129], [10.0, 7.893, 5.637], [8.78, 8.806, 6.218], [2.277, 9.866, 11.26], [7.026, 10.352, 9.074], [6.772, 4.654, 11.313], [1.83, 3.487, 12.373], [5.031, 3.783, 13.174], [2.997, 3.81, 11.274], [5.224, 0.85, 7.091], [3.758, 9.966, 8.776], [1.791, 9.577, 13.94], [4.609, 5.396, 9.838], [0.204, 5.249, 5.282], [0.657, 6.54, 7.52], [2.968, 9.152, 9.941], [5.748, 2.313, 6.57], [9.32, 1.026, 10.29], [7.448, 7.486, 17.843], [3.55, 2.324, 18.007], [7.757, 2.309, 22.484], [6.156, 2.18, 18.858], [0.641, 4.103, 18.141], [5.055, 3.681, 18.254], [7.295, 0.438, 17.981], [2.363, 7.976, 16.154], [4.332, 4.044, 16.184], [2.507, 5.813, 22.477], [8.756, 8.384, 16.618], [10.199, 2.312, 22.426], [3.64, 8.994, 18.27], [7.759, 5.807, 22.479], [2.5, 9.312, 22.481], [10.152, 7.564, 20.47], [8.904, 7.56, 22.056], [7.35, 1.917, 15.036], [6.317, 9.308, 20.956], [2.21, 0.272, 16.317], [8.904, 0.558, 22.058], [9.297, 4.481, 17.478], [7.43, 4.055, 20.667], [9.691, 0.724, 15.762], [8.767, 1.849, 17.902], [3.651, 0.56, 22.056], [4.903, 0.559, 20.472], [7.432, 0.556, 20.67], [4.141, 0.38, 18.523], [4.903, 7.558, 20.47], [3.651, 7.561, 22.053], [3.653, 4.061, 22.058], [5.767, 3.243, 14.941], [6.084, 9.496, 18.877], [2.196, 2.939, 13.876], [1.067, 5.813, 20.95], [7.604, 5.556, 17.376], [5.408, 0.6, 17.054], [6.317, 5.807, 20.955], [7.431, 7.56, 20.668], [4.903, 4.059, 20.473], [10.154, 0.56, 20.471], [-0.025, 7.717, 17.122], [10.2, 5.812, 22.424], [3.486, 6.021, 16.124], [0.567, 6.915, 14.179], [9.163, 8.734, 14.527], [2.181, 7.564, 20.662], [2.182, 0.563, 20.665], [2.025, 4.538, 16.694], [6.316, 2.306, 20.956], [0.084, 0.658, 17.848], [1.064, 9.313, 20.951], [6.72, 10.279, 13.478], [5.586, 0.042, 15.057], [10.195, 9.313, 22.426], [1.068, 2.312, 20.953], [2.506, 2.312, 22.482], [0.924, 2.222, 18.895], [8.989, 9.828, 18.064], [1.031, 5.903, 18.87], [6.045, 5.557, 18.789], [4.942, 9.308, 22.424], [8.904, 4.057, 22.054], [4.948, 2.308, 22.43], [4.95, 5.812, 22.43], [7.752, 9.309, 22.489], [2.182, 4.062, 20.667], [7.326, 9.909, 16.096], [1.678, 7.757, 18.149], [10.154, 4.058, 20.468], [5.212, 7.578, 18.272], [4.466, 1.742, 14.936], [1.117, 9.6, 18.782], [1.144, 4.956, 12.571], [5.349, 6.686, 16.431], [2.573, 2.63, 15.81], [5.569, 6.945, 10.588], [9.068, 2.739, 16.051], [8.511, 0.212, 14.146], [4.162, 8.234, 10.499], [8.263, 6.408, 15.642], [7.004, 4.887, 13.98], [2.228, 7.457, 12.312]]}, "run_times": ["melt and quench of 2 cells with the learned potential PET-MAD, 64 runs (156 atoms): 1,876 to 5,556 s each on 4 vCPUs (AMD EPYC, Intel Xeon).", "r²SCAN relaxation, 128 runs (156 atoms): 100 to 693 s each on 16 vCPUs (AMD EPYC, Intel Xeon).", "HSE06 single point, 4 runs (156 atoms): 367 to 879 s each on 16 vCPUs (AMD EPYC, Intel Xeon)."]}